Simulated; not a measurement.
{"material": "amorphous Zr₅₁Hf₃₅Zn₁₄ oxide", "family": "optical oxide films and glasses", "design": {"base": "Zr", "second": "Hf", "second_percent": 35, "third": "Zn", "third_percent": 14, "fourth": null, "fourth_percent": 0}, "nominal_atomic_percent": {"Hf": 12.24, "O": 65.03, "Zn": 4.9, "Zr": 17.83}, "method": "One cell of this glass, which learned potentials quenched from the melt and DFT then relaxed. One cell's values scatter about the glass's. Springs kept the hot anions from pairing. So fast a quench leaves more disorder than a real glass has, and the composition may really crystallise or unmix. VASP then calculated the cells in r²SCAN+rVV10 at one k-point, without spin. A cell counts as relaxed if no force is over 0.15 eV/Å. A learned potential proposes how the ions follow a strain or a field, and directions in which it slides are pinned. That can leave one cell's modulus a fifth too high. The moduli are Voigt's averages, an upper bound. Neighbours are counted within 1.32 times the cation's usual distance to its three nearest anions, and their means are over the cations. The mean bond length averages each kind of bond's median. The formation energy is from the elements' crystals and molecules, whose runs had their own cutoff and k-meshes, with no correction. The electrons' responses are plain r²SCAN's. The spectrum is of independent electrons on a finer mesh, with the empty bands raised by HSE06's shift. Tauc's line is fitted where α is 30,000 to 200,000 per cm, and no gap is given where it ends well below the cells' lowest transitions. The index is at 633 nm, from ε∞ in a finite field, with that spectrum's dispersion.", "check_against_measurements": {"summary": "Against measurements on dense films and bulk glasses of oxides and oxynitrides, this method's mean error, and its root-mean-square error in a change, were: density 1% low and 5% (45 cases); Young's modulus 18% low and 21% (29 cases); index 1% high and 3% (34 cases); dielectric constant κ 3% low and 37% (76 cases); Tauc gap 13% low and 23% (31 cases, and 1 with no value). Over amorphous materials of all sorts, they were 1% high and 2% for 50 bond lengths, and 1% high and 13% for 53 coordination numbers. No formation energy or thermal conductivity was compared.", "properties": {"density": {"bar": "met", "least_change_taken_as_resolved": "12%"}, "Young's modulus": {"bar": "missed, with an error in a change of 21% (23% among films), against a bar of 11% and 64% for predicting no change", "least_change_taken_as_resolved": "26%"}, "refractive index": {"bar": "missed, with an error in a change of 4.1% among films, against a bar of 3.5% and 19% for predicting no change", "least_change_taken_as_resolved": "7%"}, "dielectric constant κ": {"bar": "missed, with an error in a change of 37% (45% among films), against a bar of 15% and 90% for predicting no change", "least_change_taken_as_resolved": "57%"}, "Tauc gap": {"bar": "missed, with an error in a change of 23%, against a bar of 9% and 39% for predicting no change", "least_change_taken_as_resolved": "26%"}, "mean bond length": {"bar": "missed, with an error in a change of 2.7% among films, against a bar of 2% and 22% for predicting no change", "least_change_taken_as_resolved": "4%"}, "mean coordination number": {"bar": "missed, with an error in a change of 13% (15% among films), against a bar of 10% and 69% for predicting no change", "least_change_taken_as_resolved": "17%"}}}, "known_limit": "In the comparison with measurements, five of nine films with much La or Zr had a calculated κ of 1.6 to 1.8 times the measured one, though two of LaLuO₃ had a third too little. So a rise in κ that comes from adding either may not be real.", "atoms_in_the_cell": {"Hf": 12, "O": 65, "Zn": 5, "Zr": 18}, "density_g_per_cm3": 6.711, "youngs_modulus_gpa": 126.393, "mean_coordination": 6.229, "mean_bond_length_angstrom": 2.11, "formation_energy_ev_per_atom": -3.46, "static_dielectric_constant": 18.639, "refractive_index": 2.098, "tauc_gap_ev": 5.335, "bulk_modulus_gpa": 116.974, "shear_modulus_gpa": 47.879, "electronic_dielectric_constant": 4.262, "hse06_gap_between_levels_at_gamma_ev": 5.2, "failures": [], "structure_from_the_learned_potential": {"cubic_cell_side_angstrom": 10.867, "positions_angstrom": {"Hf": [[9.788, 8.668, 5.697], [1.388, 1.865, 9.418], [5.651, 1.278, 8.007], [4.781, 0.608, 0.131], [4.592, 7.072, 7.194], [1.729, 9.915, 0.234], [10.575, 10.182, 2.706], [6.985, 6.241, 5.21], [7.188, 3.239, 0.033], [3.988, 8.379, 2.06], [6.432, 6.149, 1.456], [4.907, 9.912, 5.444]], "O": [[10.36, 4.311, 8.009], [6.308, 7.796, 8.442], [0.283, 8.523, 4.058], [6.707, 10.308, 4.317], [6.316, 10.148, 1.665], [6.854, 5.162, 3.559], [7.358, 2.003, 7.3], [2.267, 0.187, 5.251], [1.361, 3.603, 6.041], [2.82, 2.614, 4.14], [1.546, 6.392, 8.71], [7.421, 1.99, 4.015], [6.116, 5.711, 6.964], [5.37, 2.395, 9.787], [1.264, 9.349, 9.243], [0.584, 1.454, 3.106], [4.146, 0.097, 7.133], [5.76, 7.604, 2.862], [10.662, 6.212, 0.851], [9.865, 3.874, 4.323], [8.279, 7.717, 4.669], [5.88, 4.361, 0.948], [9.806, 6.714, 9.386], [9.651, 1.938, 6.302], [8.304, 1.654, 10.043], [8.692, 3.498, 1.418], [4.748, 7.011, 0.641], [8.437, 5.348, 6.327], [0.921, 0.988, 0.367], [4.165, 1.297, 1.966], [2.248, 7.815, 0.821], [4.716, 1.095, 4.766], [3.289, 8.648, 6.027], [2.199, 5.327, 0.174], [1.755, 10.093, 2.349], [7.843, 4.176, 9.166], [9.027, 10.223, 6.931], [4.43, 2.754, 7.28], [1.147, 5.549, 4.004], [10.832, 9.109, 0.86], [10.796, 3.239, 10.303], [6.513, 10.548, 6.798], [8.644, 7.81, 7.403], [0.649, 9.223, 6.767], [10.481, 1.211, 8.732], [8.184, 7.037, 2.023], [4.177, 9.832, 3.503], [3.087, 0.721, 9.858], [3.048, 6.11, 6.222], [2.811, 7.205, 3.206], [8.747, 9.375, 1.829], [6.177, 10.763, 9.563], [0.911, 3.928, 1.984], [9.363, 0.796, 1.699], [6.579, 1.574, 1.113], [0.071, 6.803, 6.139], [7.487, 6.531, 10.546], [2.224, 3.629, 8.906], [3.807, 9.743, 0.551], [8.477, 9.328, 10.037], [4.28, 5.669, 8.832], [1.781, 1.024, 7.549], [9.362, 10.329, 4.407], [3.619, 8.307, 8.582], [5.71, 7.923, 5.636]], "Zn": [[2.227, 4.864, 7.396], [4.228, 3.783, 9.061], [10.801, 0.429, 6.957], [8.148, 3.712, 3.34], [0.199, 7.853, 8.319]], "Zr": [[7.522, 9.358, 8.223], [7.398, 8.758, 3.118], [2.749, 0.638, 3.377], [1.815, 7.33, 4.99], [9.108, 2.609, 8.322], [10.326, 4.866, 6.047], [0.369, 5.199, 9.863], [9.235, 7.69, 0.42], [1.461, 6.047, 1.917], [10.496, 2.426, 1.277], [2.467, 9.816, 7.608], [8.09, 0.814, 5.621], [7.695, 6.18, 8.46], [0.991, 3.411, 3.932], [7.95, 0.022, 0.449], [3.02, 1.941, 6.102], [3.265, 6.89, 10.064], [5.941, 0.947, 3.069]]}}, "structure_relaxed_by_dft": {"cubic_cell_side_angstrom": 10.842, "positions_angstrom": {"Hf": [[9.753, 8.644, 5.677], [1.387, 1.858, 9.395], [5.642, 1.282, 7.99], [4.778, 0.583, 0.13], [4.586, 7.069, 7.187], [1.721, 9.887, 0.228], [10.548, 10.148, 2.691], [6.955, 6.227, 5.195], [7.157, 3.225, 0.03], [3.984, 8.366, 2.066], [6.407, 6.121, 1.471], [4.892, 9.903, 5.435]], "O": [[10.339, 4.303, 7.981], [6.296, 7.775, 8.437], [0.267, 8.49, 4.025], [6.692, 10.283, 4.306], [6.279, 10.099, 1.641], [6.83, 5.148, 3.539], [7.348, 2.006, 7.283], [2.308, 0.166, 5.243], [1.373, 3.592, 6.035], [2.817, 2.603, 4.12], [1.547, 6.381, 8.686], [7.41, 1.977, 3.988], [6.092, 5.69, 6.95], [5.352, 2.381, 9.776], [1.248, 9.311, 9.211], [0.58, 1.44, 3.102], [4.144, 0.106, 7.132], [5.739, 7.576, 2.892], [10.629, 6.189, 0.854], [9.842, 3.862, 4.31], [8.26, 7.689, 4.654], [5.842, 4.34, 0.941], [9.769, 6.683, 9.365], [9.64, 1.944, 6.275], [8.292, 1.65, 10.025], [8.665, 3.504, 1.404], [4.739, 7.005, 0.654], [8.415, 5.342, 6.302], [0.932, 0.991, 0.377], [4.145, 1.278, 1.948], [2.235, 7.802, 0.833], [4.724, 1.118, 4.778], [3.291, 8.634, 6.022], [2.196, 5.322, 0.184], [1.755, 10.05, 2.336], [7.819, 4.157, 9.143], [9.007, 10.204, 6.905], [4.423, 2.763, 7.276], [1.131, 5.537, 4.021], [10.802, 9.085, 0.845], [10.76, 3.227, 10.267], [6.498, 10.542, 6.772], [8.628, 7.792, 7.378], [0.658, 9.214, 6.718], [10.46, 1.194, 8.714], [8.158, 7.018, 2.03], [4.197, 9.847, 3.482], [3.077, 0.692, 9.816], [3.05, 6.104, 6.205], [2.812, 7.196, 3.221], [8.721, 9.352, 1.81], [6.178, 10.737, 9.535], [0.907, 3.918, 1.979], [9.343, 0.788, 1.688], [6.562, 1.553, 1.105], [0.073, 6.804, 6.135], [7.457, 6.494, 10.533], [2.206, 3.635, 8.91], [3.797, 9.702, 0.534], [8.457, 9.294, 10.001], [4.28, 5.672, 8.827], [1.78, 1.036, 7.521], [9.331, 10.3, 4.384], [3.619, 8.303, 8.57], [5.708, 7.922, 5.639]], "Zn": [[2.232, 4.857, 7.38], [4.216, 3.787, 9.057], [10.779, 0.426, 6.929], [8.133, 3.705, 3.331], [0.174, 7.824, 8.28]], "Zr": [[7.5, 9.338, 8.198], [7.38, 8.735, 3.108], [2.726, 0.646, 3.357], [1.819, 7.338, 4.997], [9.092, 2.605, 8.307], [10.304, 4.862, 6.025], [0.382, 5.181, 9.846], [9.206, 7.654, 0.416], [1.449, 6.042, 1.932], [10.462, 2.417, 1.272], [2.465, 9.808, 7.595], [8.074, 0.822, 5.598], [7.677, 6.158, 8.443], [0.991, 3.405, 3.924], [7.93, 0.004, 0.437], [3.029, 1.949, 6.083], [3.257, 6.893, 10.054], [5.913, 0.935, 3.061]]}}, "run_times": ["melt and quench on the learned potential PET-MAD-S 1.6 (with VASP's single points, to correct its pressure), 6 runs (100 to 103 atoms): 6,151 to 8,101 s each on 4 vCPUs (AMD EPYC).", "r²SCAN+rVV10 relaxation in VASP, 6 runs (100 to 103 atoms): 479 to 2,205 s each on 16 vCPUs (AMD EPYC, Intel Xeon).", "r²SCAN response to a field in VASP, 4 runs (100 to 103 atoms): 944 to 2,025 s each on 16 vCPUs (AMD EPYC, Intel Xeon).", "r²SCAN+rVV10 force constants in VASP, 4 runs (100 to 103 atoms): 1,011 to 1,507 s each on 16 vCPUs (AMD EPYC, Intel Xeon).", "r²SCAN+rVV10 elastic constants in VASP, 6 runs (100 to 103 atoms): 1,952 to 6,869 s each on 16 vCPUs (AMD EPYC, Intel Xeon).", "HSE06 levels in VASP, 4 runs (100 to 103 atoms): 171 to 365 s each on 16 vCPUs (AMD EPYC, Intel Xeon).", "r²SCAN optical spectrum in VASP, 4 runs (100 to 103 atoms): 532 to 1,374 s each on 16 vCPUs (AMD EPYC)."]}